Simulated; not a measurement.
{"formula": "KOH", "space_group": "P2_1/c", "property": "electric field gradients and quadrupole couplings", "method": {"name": "r²SCAN", "program": "dft", "known_error": "In our tests on 74 crystals, 83 quadrupole couplings of various elements lay typically 10% from the measured ones, and within 25% four times in five, though small ones can be far off."}, "notes": ["The gradients are for atoms at rest. Vzz is the tensor's principal value of largest size. A coupling is the size of eQVzz/h, for the isotope's tabulated quadrupole moment Q (Stone, IAEA, INDC(NDS)-0833, 2021).", "Our tests had no ²H. Where water or a CH₃, NH₃ or NH₄ group turns, a measured coupling is an average, and can be far smaller.", "The remaining notes are on the crystal's structure and ground state.", "The gap in r²SCAN is typically 20 to 30% too narrow, by our tests."], "structure": {"cell": {"a": 5.607, "b": 3.966, "c": 7.843, "beta": 110.81}, "sites": [["K", "4e", 0.2202, 0.2486, 0.4307], ["O", "4e", 0.2889, 0.7309, 0.1992], ["H", "4e", 0.4319, 0.6128, 0.733]], "relaxed_in": "r²SCAN", "starting_structure": "a measured one, of the deuterated compound, from the Crystallography Open Database"}, "values": {"sites": {"K": {"Vzz_1e21_V_per_m2": -1.51, "asymmetry": 0.69, "Vzz_axis": "towards a neighbouring O", "isotope": "39K", "quadrupole_coupling_size_MHz": 2.21, "highest_NQR_line_MHz": 1.19}, "O": {"Vzz_1e21_V_per_m2": 12.1, "asymmetry": 0.05, "isotope": "17O", "quadrupole_coupling_size_MHz": 7.49, "highest_NQR_line_MHz": 2.25}, "H": {"Vzz_1e21_V_per_m2": 3.9, "asymmetry": 0.0, "isotope": "2H", "quadrupole_coupling_size_MHz": 0.27, "highest_NQR_line_MHz": 0.202}}}, "ground_state": {"method": "r²SCAN", "program": "dft", "energy_above_hull_meV_per_atom": 0, "magnetic_order": "none"}, "run_times": {"this_property": ["r²SCAN single point with electric field gradients (12 atoms, 240 k-points): 11 s on 4 vCPUs (AMD EPYC)."]}}